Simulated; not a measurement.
{"material": "amorphous SiO₂/largely crystalline HfO₂ with an oxide layer of 50% Nb and 50% Y", "family": "dipole layers between amorphous silica and largely crystalline hafnia", "design": {"dopant": "Nb", "codopant": "Y", "share": 50}, "added_cations_1e14_per_cm2": {"Nb": 3.63, "Y": 3.63}, "method": "Learned potentials made this structure. NEP89 quenched the two films, and PET-MAD relaxed them, and then, with every mass set to 25 u, melted the middle of the stack at 5000 K, held it at 3200 K for 4.5 ps, cooled it to 1400 K in 9 ps and then to 100 K, and relaxed it. r²SCAN at 500 eV (PAW, Γ point, dipole correction) then relaxed it for up to 12 steps, towards 0.12 eV/Å. Atoms tagged 0 stayed where the potentials put them, and those tagged 2 moved as one body. The undoped stacks' and crystalline oxides' values were calculated beforehand in the DFT code, with the same PAW files. A threshold shift is the vacuum step of a blank, which is the same stack with a layer of HfO₂, less this stack's.", "check_against_measurements": "This method missed its check: for six elements, differences between mean shifts were 0.32 V off, where 0.25 was allowed and predicting no change gives 0.44. That supports a large change's direction, and not its size. The other quantities are unchecked. No measured shift was compared for Nb. Measured with Y alone, in other stacks: −0.14 V for 0.1 nm of its oxide, and −0.22 V for 0.7 nm (Zheng et al., IEEE Transactions on Electron Devices, 2022).", "limits": "There is no silicon channel, gate metal or fixed charge, and the layer was put at the interface by hand. The potentials have no explicit long-range electrostatics. PET-MAD's energies favour large dipoles more than r²SCAN's do, so it probably exaggerates differences between layers. The slab's free faces can set its gap. The melt's height is fixed by an assumed volume for each oxide, which the added thickness mostly repeats.", "note": "This is one small glass. Its step scatters from glass to glass by 0.6 to 1.2 V, depending on the layer, so only the mean of many is a prediction. A state's shares are as the DFT code divides it among the atoms, and another division would give other shares.", "zero_of_the_shifts": "The blank only adds HfO₂ to HfO₂, which should shift nothing, yet its vacuum step lies 0.26 ± 0.05 V from that of the stack with no layer, for an unknown cause. So the zero of these shifts is unsure by about that much, and those from the blank were mostly more negative than the measured ones. This layer's mean shift is negative from the blank and positive from the stack with no layer, so the calculation doesn't show which way it moves a threshold.", "threshold_shift_of_all_cells_V": {"mean": -0.158, "standard_error": 0.061, "cells": 126, "mean_from_the_stack_with_no_layer": 0.104}, "r2SCAN": {"vacuum_step_hafnia_less_silica_eV": -0.201, "slab_gap_eV": 3.102, "highest_filled_state_shares": {"Si": 0.0, "O": 0.95, "Hf": 0.05, "Y": 0.0, "Nb": 0.0}, "lowest_empty_state_shares": {"Si": 0.01, "O": 0.31, "Hf": 0.01, "Y": 0.01, "Nb": 0.65}, "threshold_shift_V": -1.066, "largest_force_left_eV_per_angstrom": 0.097, "dopants": {"Nb": {"effective_coordination_number": 4.63, "oxygen_bond_angstrom": 1.919, "share_of_its_oxygens_on_Si": 0.15, "share_of_its_oxygens_on_Hf": 0.55}, "Y": {"effective_coordination_number": 5.24, "oxygen_bond_angstrom": 2.25, "share_of_its_oxygens_on_Si": 0.42, "share_of_its_oxygens_on_Hf": 0.42}}, "Si_O_Si_bridges": 42, "oxygens_on_one_Si": 11, "O_O_bonds": 0}, "structure_from_the_learned_potentials": {"cell_angstrom": [10.5, 10.5, 29.0], "elements": "Si O Si O O O O O O Si O O Si O O O Si O O O Si O O O Si O O O O O Si O Si Si Si Si Si Si O O O O O Si Si O O O Si O O Si O Si Si O O Si O Si O O O O Si O O O O O Si O O O O Hf O O O O Hf O O Hf O Hf Hf O O O O O Hf O Hf O Hf O Hf Hf Hf O Hf O Hf O Hf O Hf O O Hf O O Hf O Hf O O O O O O Hf Hf Hf Hf O O O O Hf O O O O O O O O O Hf O O Y Nb O O O O O O O Y Y O O O Nb Nb Nb O O O Y O O O", "tags": "110101100111101110000000111110101111000111001001001010011001101110010001122221121222121211112112111212122211222112112211121112211222222211112212111111111111111111111111", "positions_angstrom": [[8.512, 1.864, 11.515], [8.587, 0.443, 12.237], [9.562, 9.841, 6.356], [0.093, 6.575, 11.574], [8.583, 8.67, 5.748], [9.964, 2.598, 11.613], [2.132, 10.428, 10.002], [3.155, 3.699, 7.911], [9.185, 4.072, 5.651], [4.456, 6.875, 10.587], [3.855, 8.446, 10.07], [10.336, 9.127, 11.837], [7.196, 8.087, 9.605], [2.905, 9.26, 7.644], [6.492, 9.527, 10.006], [6.068, 3.338, 9.97], [2.406, 9.037, 9.25], [1.441, 1.63, 7.347], [7.373, 2.01, 5.831], [2.531, 6.176, 7.361], [7.741, 3.559, 6.282], [5.068, 5.57, 7.641], [2.299, 7.861, 5.42], [6.284, 1.317, 8.102], [2.772, 0.42, 11.451], [1.249, 3.041, 9.642], [8.73, 7.858, 10.193], [6.856, 5.162, 11.874], [8.247, 8.658, 13.474], [8.574, 0.166, 7.373], [7.257, 8.952, 14.817], [7.752, 3.458, 7.938], [5.182, 9.661, 10.958], [7.032, 2.468, 9.008], [6.224, 3.736, 11.557], [9.414, 9.792, 13.011], [7.122, 0.737, 6.846], [2.515, 6.272, 5.743], [0.587, 4.054, 7.366], [4.38, 0.55, 10.94], [4.688, 3.705, 12.135], [3.629, 5.77, 9.72], [2.121, 0.061, 5.443], [1.067, 1.28, 5.778], [0.604, 5.618, 12.814], [4.037, 5.784, 5.266], [10.129, 0.573, 5.443], [1.058, 8.133, 9.636], [3.575, 5.255, 8.195], [0.416, 9.106, 6.868], [7.27, 2.651, 12.21], [7.108, 8.424, 6.447], [1.34, 4.343, 12.003], [5.492, 5.781, 6.08], [1.964, 9.177, 6.318], [5.346, 8.946, 12.33], [6.035, 7.038, 10.141], [1.657, 3.068, 8.083], [7.347, 8.009, 8.006], [1.001, 2.926, 11.235], [9.78, 5.357, 13.713], [6.373, 9.893, 6.288], [1.99, 8.473, 15.565], [4.05, 6.545, 12.101], [10.317, 7.946, 10.743], [0.985, 2.749, 5.069], [1.237, 5.369, 5.195], [8.158, 1.756, 9.935], [6.233, 7.219, 5.814], [6.572, 4.59, 5.754], [0.334, 4.105, 5.766], [6.13, 7.801, 14.581], [2.464, 2.554, 18.129], [2.436, 8.246, 22.111], [0.673, 3.313, 23.926], [4.185, 7.132, 22.398], [5.931, 5.726, 21.912], [0.895, 1.827, 20.246], [3.852, 4.586, 19.688], [7.69, 0.506, 23.863], [4.434, 3.086, 18.5], [4.181, 3.317, 23.924], [0.68, 0.504, 23.869], [4.179, 1.881, 22.399], [7.975, 3.321, 16.996], [0.685, 7.13, 22.404], [9.597, 5.804, 19.793], [7.677, 3.315, 23.922], [9.486, 1.494, 18.372], [4.272, 2.364, 16.406], [0.711, 9.757, 20.191], [4.733, 5.263, 14.477], [9.428, 4.465, 23.499], [7.547, 9.456, 19.637], [5.83, 0.169, 19.706], [2.424, 0.469, 21.914], [9.409, 10.486, 19.75], [0.244, 6.539, 16.172], [5.549, 0.743, 16.274], [2.427, 4.464, 23.499], [2.305, 0.266, 19.797], [5.929, 2.997, 22.104], [7.984, 8.083, 18.106], [4.178, 5.756, 23.865], [0.675, 1.879, 22.397], [4.192, 8.564, 23.926], [5.682, 6.094, 16.178], [0.643, 6.973, 20.342], [5.93, 4.466, 23.493], [7.685, 8.565, 23.924], [5.936, 8.249, 22.102], [3.738, 8.949, 17.483], [8.936, 6.287, 17.966], [9.428, 5.725, 21.918], [2.448, 6.062, 19.804], [5.655, 9.816, 17.695], [9.438, 9.717, 23.495], [9.439, 8.247, 22.11], [6.519, 3.91, 19.567], [2.483, 7.248, 18.099], [1.636, 1.185, 15.675], [0.69, 8.562, 23.931], [2.196, 10.157, 17.843], [5.767, 5.828, 19.587], [0.502, 2.958, 18.627], [7.681, 1.881, 22.393], [5.938, 9.714, 23.494], [7.686, 6.712, 20.177], [0.466, 3.387, 16.6], [5.933, 0.472, 21.912], [7.676, 5.758, 23.871], [7.685, 7.132, 22.398], [4.182, 0.506, 23.867], [2.426, 2.993, 22.114], [9.434, 0.472, 21.908], [2.422, 5.721, 21.916], [9.651, 9.248, 18.119], [5.265, 4.777, 17.59], [4.247, 6.993, 20.285], [4.268, 1.679, 20.125], [0.679, 5.754, 23.876], [2.437, 9.715, 23.499], [7.656, 1.437, 20.249], [9.427, 2.999, 22.106], [3.846, 8.591, 13.98], [3.557, 4.77, 13.243], [9.234, 3.838, 19.488], [6.077, 1.676, 18.176], [1.923, 6.067, 13.706], [7.415, 5.569, 15.284], [2.724, 3.36, 14.175], [2.654, 4.892, 16.351], [10.12, 10.199, 14.349], [7.716, 6.362, 13.317], [0.47, 9.856, 16.283], [4.082, 7.347, 16.076], [8.044, 8.527, 16.157], [0.961, 4.85, 19.095], [2.308, 2.793, 15.986], [2.034, 6.625, 16.293], [7.787, 2.791, 18.723], [4.047, 9.616, 19.58], [2.716, 9.881, 12.642], [2.057, 1.832, 11.776], [9.33, 4.904, 16.07], [6.124, 7.12, 17.972], [6.797, 0.001, 14.915], [4.126, 10.054, 15.711]]}, "structure_after_r2SCAN": {"cell_angstrom": [10.5, 10.5, 29.0], "elements": "Si O Si O O O O O O Si O O Si O O O Si O O O Si O O O Si O O O O O Si O Si Si Si Si Si Si O O O O O Si Si O O O Si O O Si O Si Si O O Si O Si O O O O Si O O O O O Si O O O O Hf O O O O Hf O O Hf O Hf Hf O O O O O Hf O Hf O Hf O Hf Hf Hf O Hf O Hf O Hf O Hf O O Hf O O Hf O Hf O O O O O O Hf Hf Hf Hf O O O O Hf O O O O O O O O O Hf O O Y Nb O O O O O O O Y Y O O O Nb Nb Nb O O O Y O O O", "tags": "110101100111101110000000111110101111000111001001001010011001101110010001122221121222121211112112111212122211222112112211121112211222222211112212111111111111111111111111", "positions_angstrom": [[8.553, 1.87, 11.483], [8.637, 0.436, 12.16], [9.562, 9.841, 6.356], [0.161, 6.633, 11.542], [8.583, 8.67, 5.748], [9.996, 2.615, 11.614], [2.155, 10.442, 9.952], [3.155, 3.699, 7.911], [9.185, 4.072, 5.651], [4.505, 6.922, 10.545], [3.905, 8.474, 10.017], [10.467, 9.215, 11.683], [7.244, 8.124, 9.596], [2.905, 9.26, 7.644], [6.558, 9.583, 9.927], [6.08, 3.319, 9.919], [2.446, 9.043, 9.236], [1.441, 1.63, 7.347], [7.373, 2.01, 5.831], [2.531, 6.176, 7.361], [7.741, 3.559, 6.282], [5.068, 5.57, 7.641], [2.299, 7.861, 5.42], [6.284, 1.317, 8.102], [2.829, 0.439, 11.38], [1.234, 3.021, 9.62], [8.78, 7.875, 10.166], [6.968, 5.157, 11.732], [8.446, 8.613, 13.312], [8.574, 0.166, 7.373], [7.453, 8.91, 14.652], [7.752, 3.458, 7.938], [5.254, 9.738, 10.881], [7.056, 2.454, 8.994], [6.286, 3.746, 11.484], [9.541, 9.814, 12.888], [7.122, 0.737, 6.846], [2.515, 6.272, 5.743], [0.587, 4.054, 7.366], [4.422, 0.607, 10.828], [4.746, 3.739, 12.011], [3.656, 5.802, 9.71], [2.121, 0.061, 5.443], [1.067, 1.28, 5.778], [0.718, 5.627, 12.72], [4.037, 5.784, 5.266], [10.129, 0.573, 5.443], [1.118, 8.113, 9.562], [3.575, 5.255, 8.195], [0.416, 9.106, 6.868], [7.295, 2.643, 12.166], [7.108, 8.424, 6.447], [1.404, 4.364, 11.887], [5.492, 5.781, 6.08], [1.964, 9.177, 6.318], [5.481, 9.042, 12.246], [6.081, 7.082, 10.123], [1.657, 3.068, 8.083], [7.347, 8.009, 8.006], [1.03, 2.92, 11.215], [9.913, 5.308, 13.606], [6.373, 9.893, 6.288], [2.168, 8.434, 15.351], [4.135, 6.619, 12.068], [10.383, 7.974, 10.673], [0.985, 2.749, 5.069], [1.237, 5.369, 5.195], [8.207, 1.77, 9.9], [6.233, 7.219, 5.814], [6.572, 4.59, 5.754], [0.334, 4.105, 5.766], [6.332, 7.759, 14.395], [2.689, 2.501, 17.948], [2.692, 8.225, 21.876], [0.929, 3.292, 23.691], [4.44, 7.111, 22.163], [6.186, 5.705, 21.677], [1.099, 1.79, 20.028], [4.101, 4.568, 19.465], [7.945, 0.485, 23.628], [4.67, 3.062, 18.291], [4.436, 3.296, 23.689], [0.935, 0.482, 23.634], [4.434, 1.86, 22.164], [8.183, 3.222, 16.733], [0.94, 7.108, 22.169], [9.853, 5.774, 19.569], [7.932, 3.294, 23.687], [9.729, 1.457, 18.132], [4.475, 2.324, 16.208], [0.979, 9.738, 19.949], [4.931, 5.228, 14.327], [9.683, 4.444, 23.264], [7.79, 9.443, 19.447], [6.082, 0.141, 19.493], [2.679, 0.448, 21.679], [9.678, 10.472, 19.541], [0.457, 6.486, 16.001], [5.773, 0.718, 16.066], [2.682, 4.443, 23.264], [2.557, 0.265, 19.566], [6.184, 2.976, 21.869], [8.208, 8.057, 17.938], [4.433, 5.735, 23.63], [0.93, 1.858, 22.162], [4.447, 8.543, 23.691], [5.891, 6.078, 16.012], [0.888, 6.956, 20.107], [6.186, 4.445, 23.258], [7.94, 8.544, 23.689], [6.191, 8.228, 21.868], [3.98, 8.918, 17.305], [9.153, 6.257, 17.756], [9.684, 5.704, 21.683], [2.69, 6.046, 19.587], [5.914, 9.786, 17.481], [9.694, 9.696, 23.26], [9.694, 8.226, 21.876], [6.76, 3.878, 19.33], [2.706, 7.241, 17.903], [1.84, 1.15, 15.492], [0.945, 8.541, 23.696], [2.432, 10.12, 17.626], [6.009, 5.793, 19.392], [0.73, 2.936, 18.428], [7.936, 1.86, 22.158], [6.193, 9.693, 23.259], [7.938, 6.699, 19.95], [0.686, 3.358, 16.419], [6.188, 0.451, 21.677], [7.932, 5.737, 23.636], [7.94, 7.111, 22.163], [4.437, 0.485, 23.632], [2.682, 2.972, 21.879], [9.689, 0.451, 21.673], [2.677, 5.7, 21.681], [9.877, 9.206, 17.926], [5.502, 4.727, 17.364], [4.494, 6.974, 20.048], [4.522, 1.662, 19.906], [0.934, 5.733, 23.641], [2.692, 9.694, 23.264], [7.909, 1.42, 20.012], [9.683, 2.978, 21.871], [3.994, 8.572, 13.847], [3.675, 4.8, 13.159], [9.458, 3.821, 19.224], [6.31, 1.641, 17.954], [2.039, 6.07, 13.596], [7.606, 5.533, 15.114], [2.834, 3.362, 14.004], [2.86, 4.859, 16.176], [10.258, 10.232, 14.209], [7.886, 6.333, 13.173], [0.676, 9.828, 16.108], [4.278, 7.323, 15.885], [8.245, 8.478, 15.977], [1.205, 4.816, 18.906], [2.511, 2.751, 15.817], [2.237, 6.597, 16.106], [8.019, 2.743, 18.477], [4.291, 9.607, 19.364], [2.83, 9.878, 12.54], [2.095, 1.832, 11.734], [9.511, 4.854, 15.906], [6.336, 7.1, 17.78], [7.017, -0.037, 14.718], [4.345, 10.023, 15.537]]}, "run_times": ["melt and quench of 2 cells with the learned potential PET-MAD, 64 runs (168 atoms): 2,430 to 6,181 s each on 4 vCPUs (AMD EPYC, Intel Xeon).", "r²SCAN relaxation, 128 runs (168 atoms): 105 to 1,023 s each on 16 vCPUs (AMD EPYC, Intel Xeon).", "HSE06 single point, 4 runs (168 atoms): 433 to 1,474 s each on 16 vCPUs (AMD EPYC, Intel Xeon)."]}